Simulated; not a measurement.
{"formula": "C18H16ClN3O2", "space_group": "P-1", "property": "orbital make-up of the electronic states", "method": {"name": "r²SCAN+rVV10, with Löwdin's projections of the states", "program": "our DFT code", "known_error": "In our tests on 61 crystals, our DFT code and VASP agreed within 0.05 eV on a centre and 1 point on a share nine times in ten, but another choice of orbitals often changes a share by 10 to 60% of itself, and typically moves a centre by 0.1 eV, or by 0.3 for an early metal's d and 0.7 for a metal's p."}, "notes": ["Our DFT code projects the states on free atoms' orbitals, made orthogonal by Löwdin's method, and our own script averages over energy, so counts and shares are approximate.", "A shell's centre is the mean energy of the middle 80% of its filled states, over all its element's atoms, and its marks are the means around their 10% and 90% points. Its count includes its share of the bonds, so a formally empty shell has one too.", "Energies are from the valence-band top, and states are counted down to −12 eV. A shell may have gaps between its marks, so its centre is a mean and needn't be a level. Weight in a distant band can pull a mark far out, and the centre too.", "The shares of the highest filled and the lowest empty state are means over any states that are degenerate with them. Those within 0.3 eV can differ, since a flatter band nearby can outweigh that state.", "The rest of the states lies in shells that aren't named, such as most elements' outer s, or in no orbital, as between the atoms.", "The remaining notes are on the crystal's structure and ground state.", "In a crystal of molecules, the gap in r²SCAN+rVV10 was typically 35 to 45% narrower than by G₀W₀ in our tests."], "caution": "Some of these results are doubtful; see the notes after them.", "values": {"filled_shells": {"C 2p": {"electrons_per_atom": 2.8, "centre_eV": -5.14, "lower_mark_eV": -9.7, "upper_mark_eV": -1.4}, "H 1s": {"electrons_per_atom": 0.7, "centre_eV": -5.77, "lower_mark_eV": -10.1, "upper_mark_eV": -3.0}, "O 2p": {"electrons_per_atom": 4.5, "centre_eV": -4.22, "lower_mark_eV": -8.3, "upper_mark_eV": -1.5}, "N 2p": {"electrons_per_atom": 3.3, "centre_eV": -4.44, "lower_mark_eV": -9.9, "upper_mark_eV": -1.1}, "Cl 3p": {"electrons_per_atom": 5.1, "centre_eV": -3.52, "lower_mark_eV": -6.9, "upper_mark_eV": -1.8}}, "shares_within_0.3_eV_of_the_valence_band_top_percent": {"C 2p": 71, "N 2p": 25, "O 2p": 1, "H 1s": 1, "the rest": 1}, "shares_within_0.3_eV_of_the_conduction_band_bottom_percent": {"C 2p": 62, "N 2p": 24, "O 2p": 8, "H 1s": 1, "the rest": 6}, "shares_of_the_highest_filled_state_percent": {"C 2p": 70, "N 2p": 26, "O 2p": 2, "H 1s": 1, "the rest": 1}, "shares_of_the_lowest_empty_state_percent": {"C 2p": 57, "N 2p": 23, "O 2p": 13, "H 1s": 2, "the rest": 5}}, "structure": {"cell": {"a": 7.624, "b": 9.866, "c": 10.851, "alpha": 78.77, "beta": 90.04, "gamma": 78.14}, "sites": [["C", "2i", 0.0095, 0.1872, 0.3752], ["C", "2i", 0.0141, 0.7692, 0.8513], ["C", "2i", 0.0647, 0.729, 0.7387], ["C", "2i", 0.1137, 0.1066, 0.1483], ["C", "2i", 0.1333, 0.062, 0.3757], ["C", "2i", 0.1764, 0.0664, 0.031], ["C", "2i", 0.1854, 0.0223, 0.2632], ["C", "2i", 0.1898, 0.1594, 0.7021], ["C", "2i", 0.2669, 0.4662, 0.0803], ["C", "2i", 0.2924, 0.9418, 0.0139], ["C", "2i", 0.3122, 0.959, 0.8856], ["C", "2i", 0.3459, 0.2279, 0.6635], ["C", "2i", 0.3777, 0.3518, 0.1786], ["C", "2i", 0.3785, 0.6403, 0.3959], ["C", "2i", 0.4035, 0.3124, 0.7373], ["C", "2i", 0.417, 0.8646, 0.8116], ["C", "2i", 0.4235, 0.7208, 0.4779], ["C", "2i", 0.4359, 0.2114, 0.5541], ["H", "2i", 0.029, 0.7804, 0.5371], ["H", "2i", 0.0718, 0.7049, 0.9401], ["H", "2i", 0.0651, 0.2386, 0.6943], ["H", "2i", 0.162, 0.6314, 0.7396], ["H", "2i", 0.1915, -0.0047, 0.4638], ["H", "2i", 0.1771, 0.0834, 0.6442], ["H", "2i", 0.1766, 0.5393, 0.1273], ["H", "2i", 0.1863, 0.4217, 0.0217], ["H", "2i", 0.2853, 0.9264, 0.2645], ["H", "2i", 0.2951, 0.2944, 0.2422], ["H", "2i", 0.3388, 0.3276, 0.8243], ["H", "2i", 0.3521, 0.8496, 0.0829], ["H", "2i", 0.351, 0.5265, 0.0205], ["H", "2i", 0.3526, 0.7316, 0.5629], ["H", "2i", 0.3982, 0.1464, 0.493], ["H", "2i", 0.4642, 0.3947, 0.2341], ["O", "2i", 0.4204, 0.889, 0.6973], ["O", "2i", 0.4903, 0.2521, 0.114], ["N", "2i", 0.127, 0.1543, 0.9196], ["N", "2i", 0.2087, 0.0874, 0.8331], ["N", "2i", 0.4596, 0.623, 0.2913], ["Cl", "2i", 0.2006, 0.5532, 0.4308]], "relaxed_in": "r²SCAN+rVV10", "starting_structure": "a measured one from the Crystallography Open Database"}, "ground_state": {"method": "r²SCAN+rVV10", "program": "our DFT code", "energy_above_hull_meV_per_atom": 250, "magnetic_order": "none"}, "notes_on_the_results": {"notes": ["What a shell has below the lowest energy that is counted, as in the 2s bands of N, O and F, is left out, so its count can be short. That limit may run through a band here, so the marks and centres of H 1s may depend on it.", "The remaining notes are on the crystal's structure and ground state.", "Its volume ends 7% smaller than in the measured structure from which it began. The calculation leaves out thermal and zero-point expansion."]}, "run_times": {"this_property": ["Our DFT code, r²SCAN+rVV10 single point with density of states (80 atoms, 36 k-points, 288-point k-mesh for the density of states): 7.2 min on 16 vCPUs (Intel Xeon)."]}}